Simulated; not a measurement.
{"fragment": "SiHCl2", "formula": "SiHCl2", "covered_by": "F*, 24 in the cell, or 15.7 a nm²", "face": "TaSi₂(10-12)", "about": "Part of a network of reactions for the thermal atomic layer deposition of TaSi2 on itself. The slab was cut from the crystal at rev-vdW-DF2's lattice (a = 4.800, c = 6.586 Å), and is 7.6 Å thick, with its lowest 52% of atoms held and Si outermost. In rev-vdW-DF2 it had the lowest surface energy of 24 endings of 6 low-index faces that aren't polar, each in its smallest cell, at chemical potentials midway between those of the film's equilibria with its two neighbouring solids. In rev-vdW-DF2's tests of this slab with Cl, CO and an adatom, a finer k-mesh than the energies' moved an energy of adsorption by up to 0.009 eV (0.6%), a wider cell (where the site was the same) by 0.01 eV (0.7%), and more held layers by 0.06 eV (3.8%), where the percentages are of those energies' mean size.", "method": "Plane-wave PAW DFT in our DFT code. rev-vdW-DF2 made the structures and vibrations, from starts that learned potentials proposed, and r²SCAN+rVV10, optB88-vdW and RPBE are single points on those structures. optB88-vdW is close kin to rev-vdW-DF2, so their agreement shows little. RPBE has no dispersion, so it binds large fragments too weakly, to the slab and to each other. A star marks what is adsorbed. Energies are electronic, with no zero-point energy unless they say so. PET-MAD ran with D3 dispersion. The slab is Ta27Si60, with its lowest 45 atoms held, in a cell of 1.53 nm² by 25 Å, with a dipole correction. Its k-mesh is 2×2 shifted for structures and 3×3 shifted for energies, which are extrapolated from a Gaussian smearing of 0.2 eV. Each energy had a search for lower electronic states. rev-vdW-DF2's also tested for a magnet, and the other methods have spin only where it found one. In a bond or a structure the slab's atoms are marked (s) and the layer's (l), and z is from the slab's highest atom under the layer alone. Atoms count as bonded within 1.22 times the sum of their covalent radii plus 0.1 Å, and hollows of different stacking aren't told apart. Wavenumbers are with the slab held still, so by the reduced mass the stretch of a bond to one of its atoms is too low, by up to about half where that atom is much the lighter. The layer is held still too, so the stretch of a heavy atom's bond to one of its light atoms can be several times too low. The layer's copies are spectators, and whatever the equation names is added to them. Every structure has that same count, which stay whole on the slab but are arranged anew, and its energy is taken against the layer alone, as its own search arranged it, which needn't be the lowest way. What is added can squeeze the spectators into the rest of a small cell, which can cost more than on a wide face at this coverage. Only a metal atom that is added, bare or in a complex, may bond to spectators, and not if one of its ligands is their like. Any other bond to one counts as another species, and so as another step. Whether such a layer would form, or last at a process's temperature, isn't tested here.", "the_layer_alone_in_rev-vdW-DF2": {"copies_by_their_bonds": {"F to 1 Si": 12, "F to 1 Si and 1 Ta": 11, "F to 2 Si": 1}, "it_rebuilds_the_face": "It moves atoms of the slab by up to about 1.8 Å."}, "known_errors": ["Against 9 binding energies of H, O and small molecules on Ru, Rh and Ir, derived from measurements, the mean absolute error was 0.33 eV (29% of the mean size) in rev-vdW-DF2, 0.49 (43%) in r²SCAN+rVV10, 0.33 (29%) in optB88-vdW and 0.29 (25%) in RPBE. In rev-vdW-DF2, all of them were too strong. RPBE's error is mostly that of NH₃ and two alkanes, which it binds too weakly or not at all. In rev-vdW-DF2, 7 differences between them of over 0.2 eV (0.61 on average) were 25% off, and 100% had the right sign. So rev-vdW-DF2 missed our pass mark (0.2 eV and 25%, with differences under 50% off and 85% right in sign). Trends between faces are barely tested. No measured case had a halogen, a precursor or a large ligand, or was on Mo or a compound.", "That check is of clean faces. Among spectators only two values were checked, water's binding among O on Ru and CO's barrier to burning among O on Rh (with 0.44 of a layer, against the measured 0.5), and the mean absolute error was 0.18 eV (20% of the mean size) in rev-vdW-DF2, 0.33 (37%) in r²SCAN+rVV10, 0.18 (21%) in optB88-vdW and 0.27 (30%) in RPBE. These are too few for a pass.", "A lower arrangement may exist. A fragment that is no step's reactant has seldom had such a start.", "Of 161 random states and tops on covered faces, a search twice as long from another seed found one lower by over 0.1 eV for 29 (18%), by 1.12 eV at most, and only a higher one for 25. It found one for 1 of the 2 that had none.", "In 14 random cases with no spin in the narrower cells, VASP's r²SCAN+rVV10 gave the saddles' heights over their two ends within 0.008 eV of this program's on average (1.0% of their mean size), and 0.04 eV at worst."], "search": "The learned potential PET-MAD relaxed 118 starts, and then 96 changes to the lowest. Some were set aside, as it broke up (20 starts); one of the slab's atoms left its site (18 starts); a spectator rose out of contact with the slab (15 starts); it bonded to a spectator (13 starts). Another learned potential relaxed the lowest again. DFT relaxed 4 of the proposed structures.", "reaction": "2 HCl(g) + SiH4(g) → SiHCl2* + 2.5 H2(g)", "its_energy_eV": {"covered": {"rev-vdW-DF2": -1.65, "r²SCAN+rVV10": -1.8, "optB88-vdW": -1.97, "RPBE": -0.57, "range": "1.40 eV, 93% of their mean size (0.32 eV without RPBE)", "signs": "agree"}, "clean": {"rev-vdW-DF2": -2.46, "r²SCAN+rVV10": -2.57, "optB88-vdW": -2.48, "RPBE": -1.51}}, "rise_from_the_clean_face_eV": {"rev-vdW-DF2": 0.81, "r²SCAN+rVV10": 0.77, "optB88-vdW": 0.5, "RPBE": 0.94, "range": "0.44 eV, 58% of their mean size (0.31 eV without RPBE)", "signs": "agree"}, "in_rev-vdW-DF2": {"bonded": "Si to 1 Si", "bonded_on_the_clean_face": "Si to 1 Si and 1 Ta; H to 1 Ta", "bonds_to_the_slab_Å": {"Si2–Si(s)": [2.4]}, "own_bonds_Å": {"Cl1–Si2": 2.06, "Si2–H3": 1.49, "Si2–Cl4": 2.05}, "bader_charge_e": 0.13, "bader_charges_e": {"Cl1": -0.7, "Si2": 2.15, "H3": -0.61, "Cl4": -0.71}, "work_function_eV": {"the_layer_alone": 6.15, "with_it": 6.13}, "wavenumbers_cm-1": "42 59 79 111 116 199 281 504 555 720 762 2169", "to_the_nearest_spectators_Å": ["Si2–F(l) 3.07", "Cl4–F(l) 3.08", "Cl1–F(l) 3.12"], "structure_Å": "Cl1 0.00 0.00 2.21; Si2 -0.36 -1.94 1.62; H3 0.83 -2.77 1.92; Cl4 -1.92 -2.63 2.74; Si(s) -0.80 -1.93 -0.75; F(l) 2.26 -0.86 0.44; F(l) -3.69 -2.92 0.24; F(l) -2.76 0.36 0.80"}, "doubts": ["Some of these results are doubtful; see the notes after them."], "notes_on_the_results": {"doubts": ["SiHCl2*, with the layer, moves an atom of the slab by about 1.87 Å, so it doesn't simply lie on the face as that was cut.", "In rev-vdW-DF2 1 of 5 starts of SiHCl2* on the clean face didn't stay as they were. The lowest of those became SiCl* + Cl* + H*, 0.55 eV below the given state, which may be short-lived."]}, "run_times": ["a search for a fragment's layers with the learned potential PET-MAD (123 atoms): 4,101 s on 16 vCPUs (AMD EPYC).", "anneals by molecular dynamics, and relaxations with a learned potential, and not DFT (111 atoms): 147 s on one shared H100.", "relaxations with a learned potential, and not DFT, 2 runs (111 to 115 atoms): 1 to 2 s each on one shared H100.", "rev-vdW-DF2 relaxation of a slab in our DFT code, 9 runs (111 to 115 atoms): 88 to 214 s each on 16 vCPUs (AMD EPYC).", "rev-vdW-DF2 single point on a slab in our DFT code, with a search for lower electronic states, 6 runs (111 to 115 atoms): 29 to 629 s each on 16 vCPUs (AMD EPYC, Intel Xeon).", "a search for a fragment's poses with the learned potential PET-MAD (91 atoms): 529 s on 16 vCPUs (AMD EPYC).", "a search for a fragment's poses among spectators with the learned potential PET-MAD (115 atoms): 1,102 s on 16 vCPUs (AMD EPYC).", "r²SCAN+rVV10 single point on a slab in our DFT code, with a search for lower electronic states, 3 runs (111 to 115 atoms): 455 to 518 s each on 16 vCPUs (Intel Xeon).", "optB88-vdW single point on a slab in our DFT code, with a search for lower electronic states, 3 runs (111 to 115 atoms): 70 to 166 s each on 16 vCPUs (AMD EPYC, Intel Xeon).", "RPBE single point on a slab in our DFT code, with a search for lower electronic states, 3 runs (111 to 115 atoms): 60 to 70 s each on 16 vCPUs (AMD EPYC).", "rev-vdW-DF2 force constants of an adsorbate by finite differences in our DFT code (115 atoms): 1,937 s on 16 vCPUs (Intel Xeon)."]}